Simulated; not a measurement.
{"formula": "ZrFeSi2", "space_group": "Cmce", "property": "Bader charges", "method": {"name": "r²SCAN, with Bader's analysis of the density", "program": "our DFT code", "known_error": "In our tests on over 100 crystals, our DFT code's and VASP's mean charges of an element differed by 0.01 e in the median, and by about 0.3 e at most, in perchlorates, where our DFT code's match a calculation with all the electrons."}, "notes": ["Sites are numbered by element in the order of the structure's list, and are given only where an element's atoms differ by 0.05 e or more.", "A Bader charge is not an oxidation state: in a salt it's usually smaller, and in an alloy it also counts how the atoms share the space.", "Our own script averages the atoms' charges, and gives any maximum of the density on a bond between two like atoms of a non-metal or metalloid to those atoms.", "Electrons between the atoms, as in an electride, count as an atom's unless the density has a maximum there.", "The remaining notes are on the crystal's structure and ground state.", "r²SCAN puts the magnetic metals Cr, Fe and Co too low in energy beside many of their compounds, so one that has been made can seem unstable, most of all where that element is among its competing phases.", "r²SCAN can give a metal moments that are too large, or that the real one lacks, and can choose the wrong order."], "caution": "The crystal's structure or ground state is in some doubt; see the notes after the results.", "values": {"mean_charges_e": {"Zr": 1.47, "Fe": -0.25, "Si": -0.61}, "charges_of_unlike_sites_e": {"Zr1": 1.48, "Zr2": 1.47, "Zr3": 1.44, "Fe1": -0.21, "Fe2": -0.18, "Fe3": -0.36, "Si1": -0.44, "Si2": -1.04, "Si3": -0.5, "Si4": -0.51, "Si5": -0.48, "Si6": -0.69}, "mean_basin_volumes_Å3": {"Zr": 13.4, "Fe": 12.1, "Si": 16.0}}, "structure": {"cell": {"a": 5.086, "b": 18.972, "c": 14.285}, "sites": [["Zr", "8f", 0, 0.0352, 0.174], ["Zr", "8f", 0, 0.1222, 0.9168], ["Zr", "8f", 0, 0.202, 0.6821], ["Fe", "8c", 0.25, 0.25, 0], ["Fe", "8e", 0.25, 0.1633, 0.25], ["Fe", "8f", 0, 0.0415, 0.6227], ["Si", "8d", 0.2406, 0, 0], ["Si", "8e", 0.25, 0.4169, 0.25], ["Si", "8f", 0, 0.0874, 0.3571], ["Si", "8f", 0, 0.1393, 0.5063], ["Si", "8f", 0, 0.1687, 0.1003], ["Si", "8f", 0, 0.2378, 0.3573]], "relaxed_in": "r²SCAN", "starting_structure": "a calculated one from the Materials Project"}, "ground_state": {"method": "r²SCAN", "program": "our DFT code", "energy_above_hull_meV_per_atom": 32, "magnetic_order": "ferrimagnetic", "kind_of_order_is_decided_in_this_method": false}, "notes_on_the_results": {"notes": ["The remaining notes are on the crystal's structure and ground state.", "In its magnetic order, a distortion shifts atoms by up to 0.02 Å, which is averaged out in the structure that is given."]}, "run_times": {"this_property": ["Our DFT code, r²SCAN single point with Bader charges (48 atoms, 144 k-points, spin-polarised): 5.5 min on 16 vCPUs (AMD EPYC)."]}}